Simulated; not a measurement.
{"subject": "A step of wet etching: the Si–Ge bond of SiH₂(GeH₃)–GeH₃, attacked in water by Br₂, as an oxidant, with 3 further water molecules", "context": "The cluster is a free molecule that stands for one site of SiGe, with no lattice to hold it. The etchant is met in bromine water, and HBr with an oxidant. Clusters and etchants are crossed systematically, so this needn't be a workable etch, and one step's rate isn't a film's etch rate.", "cluster_smiles": "[GeH3][SiH2:1][GeH3:2]", "etchant_smiles": "[Br:3][Br:4]", "numbered_atoms": "1 is the centre, 2 leaves it, and 3 or an atom like it attacks, and parts from 4. Protons on N, O, S and halogens are free to move, so the names are of the starting forms.", "total_charge": 0, "method": {"search": "A learned potential (OrbMol-v2), with a correction for the solvent that we fitted to DFT, searched at random for the complexes, intermediates and saddles, with protons passing directly or by way of the other molecules. It kept only paths on which the named etchant breaks the named bond, though a water may bind the centre too, and which leave the cluster's other bonds whole. So an attack by another of the molecules, on another bond or on a capping group may be faster. Most of that search ran on a quicker network that we taught to copy the potential, which then refined the lowest. All structures are closed shells, so no path by way of radicals, or of the solid's own electrons and holes, was searched.", "structures_and_vibrations": "B3LYP-D4 in PySCF, in a C-PCM continuum of water with SMD's radii (but at least 2 Å for metals), then converged the lowest candidates, followed each saddle downhill to both its ends by relaxations in short steps, and gave the vibrations, by differences of its forces. Its basis is def2-SVP on H to F, and def2-TZVP on heavier atoms without the main groups' f functions, with diffuse functions on N, chalcogens and halogens. Every structure, vibration and energy here is from DFT or beyond. ", "energies": "Final energies are single points by PySCF, in the def2-TZVPD basis with density fitting, in SMD's continuum of water at 25 °C, with SMD18's radii for Br and I and at least 2 Å for each metal. Elements past Kr have def2's scalar-relativistic core potentials, and there is no other relativity, no spin–orbit coupling and no counterpoise correction. The second continuum is C-PCM, with 1.2 times the van der Waals radii (1.32 Å for H, and at least 2.4 Å for metals) and no surface tensions. The values in a vacuum are on the same structures. There most ions with two or more negative charges don't bind their last electrons, which only the basis holds in. CCSD(T) is a composite estimate of its basis limit in a vacuum, with ωB97M-V's solvation energy added: Hartree–Fock in quadruple zeta, MP2's correlation extrapolated from triple and quadruple zeta (both by PySCF), and Psi4's DLPNO-CCSD(T) less its local MP2 in triple zeta, with its normal cut-offs, but for a tight one on pairs and looser ones on triples. The bases are jun-cc-pV(n+d)Z for H, B to F and Al to Cl, cc-pwCVnZ for the d block, and aug-cc-pwCVnZ less its highest diffuse shell for the heavier p block, with core potentials from Cu on. The d block's outer cores and the heavier p block's d shells are correlated, and other cores are frozen. On 14 small reactions of ours, the local approximation was 0.014 eV (0.6% of their mean size) from canonical CCSD(T) on average, and at most 0.04 eV (3%), and bound every complex a little too weakly.", "charges_and_bond_orders": "Charges, Wiberg's bond orders (both in intrinsic atomic orbitals) and frontier levels are ωB97M-V's in SMD. Atoms are numbered by their lines in that point's own structure, and angles are in degrees.", "free_energies": "A free energy adds to each method's energy the zero-point and thermal terms of a rigid rotor and harmonic oscillator, with Grimme's free-rotor entropy for soft modes, at 1 mol/L. Each state is the lowest arrangement that was found for it, with no symmetry number or entropy of conformers, so values are for one bond. Changes of conformer and of hydrogen bonds, the moves of protons away from an intermediate's centre or within the reactants' and products' complexes, and a metal's uptake of water are all taken to be fast.", "barriers_and_rates": "The barrier is the largest rise in free energy along the path, from the separate reactants, their complex, or any intermediate that is reached before that rise's top. B3LYP-D4, with estimated thermal terms, judges which minima off the path are so reached. But where such a minimum seemed deep enough to raise the barrier, and its way in lay within about 30 kJ/mol of that top, ωB97M-V at 25 °C settles it for all methods. Every method's barrier is along the path that is lowest by ωB97M-V, which needn't be its own lowest. Rates are Eyring's, with no tunnelling or recrossing. The continuum is that of pure water at 25 °C at every temperature, which is a rough stand-in for a hot or concentrated bath, and its own entropy is counted in the energy. Bringing molecules together costs a gas's entropy here, so a barrier from the separate reactants probably grows too fast with temperature, by roughly 15 kJ/mol in 100 K, and these rates give no reliable activation energy."}, "known_errors": "These calculations missed their check against measurements, in every method. On 31 measured rates of molecules in water, ωB97M-V's barriers are 13 kJ/mol (17%) off on average, which is over a hundredfold in rate. It orders 49 of 53 clearly different pairs of molecules' rates rightly, but its differences are about as far off as the measured ones are large. Against 19 etch rates of Si, Ge and their compounds, each taken as one site's barrier, it's 27 kJ/mol (30%) off, and orders only 16 of 21 clear pairs rightly, so it doesn't predict selectivities. Its 22 activation energies are 30 kJ/mol (51%) too low on average. No molecule tested an oxidation, fluoride's attack on Si, or any bond of Si or Ge but Si–O, and nothing tested HfO₂, ZrO₂, a low-k film or any III–V compound but AlN. For bonds of Ge, ωB97M-V rightly makes SiGe slower than Si in TMAH, but with a barrier 40 kJ/mol (46%) too high. That of Ge in H₂O₂ is 57 (83%) too high, which wrongly makes it slower than Si there, though it really etches far faster. The products' complex is the lowest oxidised form that was found, which may lie further steps beyond the last saddle. In our own tests, three new searches in place of the one, with an earlier and less thorough way of following them up, moved 102 barriers by 4 kJ/mol (6%) on average, 13 of them by over 10, and by at most 26. Converging and vibrating the structures again in a triple-zeta basis on every atom moved 21 smaller cases' barriers by 1.2 kJ/mol (1.4%) on average, and by at most 4. The forces leave out the grid's response. Adding it, on a finer grid, moved 34 structures' free energies by 0.3 kJ/mol on average (0.4% of a typical barrier), and by at most 3.", "separate_reactants": {"about": "The zero of every level is the cluster alone at 1 mol/L, and the etchant together with its waters at 1 mol/L, each in the continuum.", "cluster": {"centre": "Si2", "centre's_charge": 0.28, "centre's_neighbours": [{"atoms": "Si2–Ge3", "group": "GeH₃, which leaves", "length_ang": 2.39, "bond_order": 1.0, "charge": 0.23}, {"atoms": "Si2–Ge1", "group": "GeH₃", "length_ang": 2.391, "bond_order": 1.0, "charge": 0.23, "angle_from_the_leaving_atom": 111}, {"atoms": "Si2–H7", "group": "H", "length_ang": 1.488, "bond_order": 0.96, "charge": -0.12, "angle_from_the_leaving_atom": 110}, {"atoms": "Si2–H8", "group": "H", "length_ang": 1.488, "bond_order": 0.96, "charge": -0.12, "angle_from_the_leaving_atom": 109}], "highest_filled_eV": -9.557, "lowest_empty_eV": 1.316}, "etchant_with_its_waters": {"molecules": "Br₂ + 3 H₂O", "highest_filled_eV": -10.141}}, "mechanism": "oxidation in one step", "lowest_path_found": [{"point": "the reactants' complex", "molecules": "Ge₂SiH₈ + Br₂ + 3 H₂O", "free_energy_at_25_C_kJ_per_mol": {"ωB97M-V": 43.8, "PBE0-D3(BJ)": 27.5, "r²SCAN-D4": 28.0, "LC-ωPBE-D3(BJ)": 43.0, "ωB97M-V in C-PCM": 63.5}, "energy_without_thermal_terms_by_ωB97M-V_kJ_per_mol": -7.0, "centre": "Si2", "centre's_charge": 0.29, "centre's_neighbours": [{"atoms": "Si2–Ge3", "group": "GeH₃, which leaves", "length_ang": 2.39, "bond_order": 1.0, "charge": 0.24}, {"atoms": "Si2–Ge1", "group": "GeH₃", "length_ang": 2.391, "bond_order": 0.99, "charge": 0.3, "angle_from_the_leaving_atom": 109}, {"atoms": "Si2–H12", "group": "H", "length_ang": 1.484, "bond_order": 0.96, "charge": -0.11, "angle_from_the_leaving_atom": 112}, {"atoms": "Si2–H13", "group": "H", "length_ang": 1.487, "bond_order": 0.96, "charge": -0.11, "angle_from_the_leaving_atom": 111}], "imaginary_modes_counted_as_real_per_cm": ["45i", "14i"]}, {"point": "saddle 1", "what": "Between the two ends of its descents, Si2–O8 forms, Ge3–Br4 forms, Si2–Ge3 breaks, Br4–Br5 breaks and H21 moves from O8 to O7.", "unstable_mode_per_cm": "134i", "that_mode_mostly_changes": ["Br4–Br5", "Ge3–Br4", "Si2–Ge3"], "free_energy_at_25_C_kJ_per_mol": {"ωB97M-V": 105.7, "PBE0-D3(BJ)": 72.7, "r²SCAN-D4": 65.2, "LC-ωPBE-D3(BJ)": 116.9, "ωB97M-V in C-PCM": 123.2}, "energy_without_thermal_terms_by_ωB97M-V_kJ_per_mol": 53.5, "centre": "Si2", "centre's_charge": 0.32, "centre's_neighbours": [{"atoms": "Si2–Ge3", "group": "GeH₃(Br), which leaves", "length_ang": 2.613, "bond_order": 0.66, "charge": 0.33}, {"atoms": "Si2–Ge1", "group": "GeH₃", "length_ang": 2.426, "bond_order": 0.9, "charge": 0.26, "angle_from_the_leaving_atom": 89}, {"atoms": "Si2–Br4", "group": "Br(Br)(Ge)", "length_ang": 2.761, "bond_order": 0.3, "charge": 0.04, "hydrogen_bonds_accepted": 0, "angle_from_the_leaving_atom": 67}, {"atoms": "Si2–O8", "group": "OH₂", "length_ang": 4.129, "bond_order": 0, "charge": -0.86, "hydrogen_bonds_accepted": 0, "angle_from_the_leaving_atom": 123}, {"atoms": "Si2–H12", "group": "H", "length_ang": 1.477, "bond_order": 0.95, "charge": -0.1, "angle_from_the_leaving_atom": 116}, {"atoms": "Si2–H13", "group": "H", "length_ang": 1.48, "bond_order": 0.95, "charge": -0.1, "angle_from_the_leaving_atom": 121}], "other_changing_bonds": [{"atoms": "Ge3–Br4", "length_ang": 2.956, "bond_order": 0.24}, {"atoms": "Br4–Br5", "length_ang": 2.587, "bond_order": 0.57}]}, {"point": "the products' complex", "molecules": "GeSiH₆O + GeH₃Br + Br⁻ + H₃O⁺ + H₂O", "free_energy_at_25_C_kJ_per_mol": {"ωB97M-V": -243.3, "PBE0-D3(BJ)": -233.0, "r²SCAN-D4": -235.8, "LC-ωPBE-D3(BJ)": -246.1, "ωB97M-V in C-PCM": -237.5}, "energy_without_thermal_terms_by_ωB97M-V_kJ_per_mol": -313.1, "centre": "Si2", "centre's_charge": 0.87, "centre's_neighbours": [{"atoms": "Si2–Ge3", "group": "GeH₃(Br), which leaves", "length_ang": 4.391, "bond_order": 0, "charge": 0.57}, {"atoms": "Si2–Ge1", "group": "GeH₃", "length_ang": 2.387, "bond_order": 0.98, "charge": 0.2}, {"atoms": "Si2–O6", "group": "OH", "length_ang": 1.675, "bond_order": 0.71, "charge": -0.85, "hydrogen_bonds_accepted": 1}, {"atoms": "Si2–H12", "group": "H", "length_ang": 1.488, "bond_order": 0.9, "charge": -0.17}, {"atoms": "Si2–H13", "group": "H", "length_ang": 1.483, "bond_order": 0.92, "charge": -0.16}]}], "barrier": {"at_25_C_kJ_per_mol": {"ωB97M-V": 105.7, "PBE0-D3(BJ)": 72.7, "r²SCAN-D4": 65.2, "LC-ωPBE-D3(BJ)": 116.9, "ωB97M-V in C-PCM": 123.2}, "range_over_the_methods_kJ_per_mol": 58.0, "that_range_as_percent_of_ωB97M-V's_barrier": 55, "by_ωB97M-V_it_runs": "from the separate reactants to saddle 1", "its_parts_by_ωB97M-V_kJ_per_mol": {"energy_in_a_vacuum": 64.9, "the_continuum": -11.4, "zero_point_energy": 2.4, "thermal_enthalpy": 3.7, "minus_T_times_entropy": 46.0}, "the_same_rise_by_the_structures'_B3LYP-D4_kJ_per_mol": 80.5}, "rates": [{"celsius": 25, "barrier_by_ωB97M-V_kJ_per_mol": 105.7, "log10_of_the_rate_per_second_with_1_mol_per_L_of_etchant": {"ωB97M-V": -5.7, "PBE0-D3(BJ)": 0.1, "r²SCAN-D4": 1.4, "LC-ωPBE-D3(BJ)": -7.7, "ωB97M-V in C-PCM": -8.8}, "log10_of_the_dilute_rate_constant_from_the_separate_reactants_by_ωB97M-V_L_per_mol_s": -5.7}, {"celsius": 80, "barrier_by_ωB97M-V_kJ_per_mol": 115.0, "log10_of_the_rate_per_second_with_1_mol_per_L_of_etchant": {"ωB97M-V": -4.1, "PBE0-D3(BJ)": 0.7, "r²SCAN-D4": 1.8, "LC-ωPBE-D3(BJ)": -5.8, "ωB97M-V in C-PCM": -6.7}}], "net_reaction": {"about": "That bond's reaction with the neutral reagent, between separate molecules in the continuum with no explicit water, each at 1 mol/L but for water, which is pure. The path's own products may differ from these, as by taking up water. Against eight measured equilibria, ωB97M-V's net reactions are 28 kJ/mol (109%) too favourable for the four in which HF replaces a borate's OH, and 6 (47%) off on average for the rest.", "smiles": "BrBr + [GeH3][SiH2][GeH3] >> [GeH3][Br] + [GeH3][SiH2]Br", "free_energy_at_25_C_kJ_per_mol": {"ωB97M-V": -256.7, "PBE0-D3(BJ)": -246.1, "r²SCAN-D4": -250.3, "LC-ωPBE-D3(BJ)": -255.4, "CCSD(T)": -249.6, "ωB97M-V in C-PCM": -247.9}, "energy_without_thermal_terms_by_ωB97M-V_kJ_per_mol": -256.0}, "starts_in_the_search": 8249, "series": ["Si–GeH₃, with H or GeH₃ on the centre, in which what changes is the number of GeH₃ groups on the centre", "Si(GeH₃)–GeH₃, with H or OH on the centre, in which what changes is the number of OH groups on the centre", "Si(GeH₃)–GeH₃, with H or F on the centre, in which what changes is the number of F groups on the centre", "MH₂ with two M′H₃ groups, one of which leaves, in which what changes is the elements M and M′", "SiH₂(GeH₃)–GeH₃ with each etchant"], "structures_ang": {"the separate cluster": ["Ge -1.961 -0.333 0.190", "Si 0.163 0.576 0.803", "Ge 1.845 -0.081 -0.761", "H -2.370 0.162 -1.212", "H -1.897 -1.874 0.157", "H -3.062 0.081 1.189", "H 0.534 0.108 2.167", "H 0.075 2.062 0.844", "H 1.973 -1.617 -0.805", "H 3.225 0.506 -0.394", "H 1.476 0.410 -2.177"], "the reactants' complex": ["Ge -0.557 -2.380 0.695", "Si 1.481 -1.140 0.542", "Ge 1.361 0.748 2.002", "Br -3.513 -0.419 0.549", "Br -5.632 0.765 0.547", "O 1.932 2.310 -1.403", "O -0.740 1.595 -1.174", "O -1.224 -0.580 -2.808", "H -0.826 -2.999 2.078", "H -0.806 -3.415 -0.417", "H -1.705 -1.293 0.498", "H 1.678 -0.730 -0.871", "H 2.597 -2.042 0.936", "H 1.468 0.283 3.468", "H 2.504 1.743 1.713", "H 0.016 1.477 1.818", "H 2.407 1.519 -1.702", "H 2.291 2.481 -0.517", "H 0.211 1.852 -1.228", "H -0.902 1.462 -0.227", "H -1.039 0.152 -2.172", "H -1.004 -1.390 -2.326"], "saddle 1": ["Ge -1.033 2.125 0.930", "Si -1.033 0.615 -0.969", "Ge 1.402 1.391 -1.515", "Br -0.046 -0.452 -3.316", "Br -0.353 -2.017 -5.353", "O 1.661 -2.311 -0.002", "O 0.723 -1.059 2.276", "O -1.999 -1.534 2.422", "H 0.291 2.047 1.708", "H -2.211 1.697 1.827", "H -1.251 3.556 0.409", "H -1.169 -0.775 -0.491", "H -2.175 1.035 -1.811", "H 1.070 2.884 -1.347", "H 1.983 0.738 -0.253", "H 2.319 1.185 -2.721", "H 0.901 -0.113 2.170", "H 2.119 -1.651 -0.547", "H 1.066 -1.477 1.450", "H 0.902 -2.585 -0.541", "H -1.029 -1.357 2.384", "H -2.139 -1.943 3.288"], "the products' complex": ["Ge 3.050 -0.774 0.514", "Si 1.744 1.152 1.045", "Ge -0.214 -0.627 -2.459", "Br 1.193 1.225 -2.952", "Br -2.178 2.938 0.519", "O 0.150 0.781 0.689", "O -3.455 -0.076 0.482", "O -1.321 -1.254 1.013", "H 3.312 -0.894 -0.998", "H 2.321 -2.047 0.990", "H 4.409 -0.693 1.241", "H 1.864 1.470 2.493", "H 2.151 2.354 0.277", "H -0.428 -1.316 -3.812", "H 0.576 -1.481 -1.468", "H -1.495 -0.023 -1.884", "H -2.263 -0.812 0.793", "H -0.527 1.513 0.625", "H -3.169 0.874 0.446", "H -3.761 -0.287 -0.416", "H -1.325 -1.538 1.944", "H -0.637 -0.484 0.917"]}, "run_times": ["search by a learned potential (OrbMol-v2) plus a model of solvation, 3 runs (11 to 22 atoms): 15 to 883 s each on 16 vCPUs (AMD EPYC, Intel Xeon).", "convergence of saddles, with the descents to their ends, by B3LYP-D4 in C-PCM water, in PySCF, 3 runs (22 atoms): 1,222 to 2,380 s each on 8 vCPUs (AMD EPYC).", "relaxation of the lowest candidates by B3LYP-D4 in C-PCM water, in PySCF, 3 runs (22 atoms): 354 to 931 s each on 8 vCPUs (AMD EPYC).", "vibrations by B3LYP-D4 in C-PCM water, in PySCF, 3 runs (22 atoms): 716 to 871 s each on 16 vCPUs (AMD EPYC).", "def2-TZVPD single points in PySCF, in four functionals in SMD water, and in ωB97M-V also in C-PCM and a vacuum, 10 runs (2 to 22 atoms): 29 to 1,106 s each on 4 vCPUs (AMD EPYC, Intel Xeon).", "relaxation of the lowest candidates by B3LYP-D4 in C-PCM water, in PySCF, 5 runs (2 to 11 atoms): 15 to 268 s each on 4 vCPUs (AMD EPYC, Intel Xeon).", "vibrations by B3LYP-D4 in C-PCM water, in PySCF, 5 runs (2 to 11 atoms): 10 to 253 s each on 4 vCPUs (AMD EPYC, Intel Xeon).", "search by a learned potential (OrbMol-v2) plus a model of solvation, 3 runs (2 to 8 atoms): 14 to 19 s each on 4 vCPUs (AMD EPYC, Intel Xeon)."]}